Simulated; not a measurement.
{"formula": "ScFe2GaC", "space_group": "Cmcm", "property": "relaxed structure and formation energy", "method": {"name": "r²SCAN", "program": "dft", "known_error": "On magnetic metals in our tests, it missed measured formation enthalpies by 0.08 eV per atom and volumes by 2% on average. Its competing phases and elements may have used any of our builds. Put on one zero, their energies agreed within 0.13 meV per atom in nine of ten, but about one magnetic run in fifty ended in another state."}, "notes": ["A learned potential took the relaxation's first steps, and DFT finished it. No distortion of lower symmetry was looked for, except any that an order of spins or orbitals brings, so the crystal may be unstable against one.", "The hull is built from a list of measured and predicted phases of these elements, in the same method. Most of those were relaxed by a learned potential and then loosely by DFT, which in a few left the potential's cell as it was.", "In our tests the cohesive energies of 22 transition metals missed by 0.4 eV per atom on average, and a compound carries its elements' errors in proportion.", "The states at the Fermi level are averaged over about 0.1 eV.", "Our list of phases has no other structure of this formula, so none was compared.", "r²SCAN puts the magnetic metals Cr, Fe and Co too low in energy beside many of their compounds, so one that has been made can seem unstable, most of all where that element is among its competing phases. In our tests, the formation energies of CoSb, Co₂P, Zr₂Co, HfCo₂, FeGe, FeSi and Cr₃Si lay about 0.1 to 0.2 eV per atom above measured ones, but those of Pt's alloys with Cr or Fe (CrPt₃, FePt, FePt₃ and Fe₃Pt) lay about as far below.", "r²SCAN can give a metal moments that are too large, or that the real one lacks, and can choose the wrong order."], "values": {"formation_energy_eV_per_atom": -0.243, "energy_above_hull_meV_per_atom": 103, "cohesive_energy_eV_per_atom": 5.01, "band_gap_eV": 0.0, "states_at_fermi_level_per_eV_per_atom": 0.47, "unenhanced_sommerfeld_coefficient_mJ_per_K2_per_mol_of_atoms": 1.12, "density_g_per_cm3": 6.02, "volume_Å3_per_atom": 13.14, "magnetic_order": "antiferromagnetic", "kind_of_order_is_decided_in_this_method": true, "net_moment_μB_per_formula_unit": 0.0, "dimensions_of_bonding": 3, "is_polar": false, "nearest_neighbours_Å": {"Fe–C": 1.79, "Fe–Ga": 2.39, "Sc–C": 2.48}, "neighbours": {"Sc": "4 C at 2.48 Å, 3 Ga at 2.98 Å, 8 Fe (4 at 3.03 and 4 at 3.09 Å) and 4 Sc (2 at 3.35 and 2 at 3.65 Å)", "Fe": "1 C at 1.79 Å, 3 Ga at 2.39 Å, 3 Fe (2 at 2.66 and 1 at 2.89 Å) and 4 Sc (2 at 3.03 and 2 at 3.09 Å)", "Ga": "6 Fe at 2.39 Å and 3 Sc at 2.98 Å", "C": "2 Fe at 1.79 Å (180° apart) and 4 Sc at 2.48 Å [CFe₂Sc₄ octahedron, angles 85 to 95°]"}, "shortest_distances_of_other_pairs_Å": {"Ga–Ga": 3.35}, "lowest_mixture_of_other_formulas": [{"formula": "Fe3Ga", "space_group": "Pm-3m", "share_of_atoms": 0.468, "formation_energy_eV_per_atom": -0.126, "structure_is_from": "the Materials Project"}, {"formula": "Sc3FeC4", "space_group": "Immm", "share_of_atoms": 0.39, "formation_energy_eV_per_atom": -0.499, "structure_is_from": "the Materials Project"}, {"formula": "ScGa2", "space_group": "Imma", "share_of_atoms": 0.117, "formation_energy_eV_per_atom": -0.624, "structure_is_from": "the Materials Project"}, {"formula": "Sc3GaC", "space_group": "Pm-3m", "share_of_atoms": 0.024, "formation_energy_eV_per_atom": -0.786, "structure_is_from": "the Materials Project"}], "energy_above_that_mixture_meV_per_atom": 103}, "structure": {"cell": {"a": 3.35, "b": 10.898, "c": 7.2}, "sites": [["Sc", "4c", 0, 0.4712, 0.25], ["Fe", "8f", 0, 0.1612, 0.0496], ["Ga", "4c", 0, 0.7445, 0.25], ["C", "4a", 0, 0, 0]], "relaxed_in": "r²SCAN", "before_relaxation": {"source": "a calculated one from the Alexandria database", "space_group": "Cmcm", "cell": {"a": 3.363, "b": 10.747, "c": 7.194}, "sites": [["Sc", "4c", 0, 0.4685, 0.25], ["Fe", "8f", 0, 0.1602, 0.0507], ["Ga", "4c", 0, 0.7444, 0.25], ["C", "4a", 0, 0, 0]]}}, "notes_on_the_results": {"notes": ["Through its 4 C, Sc shares edges with 4 Sc, and corners with 4 Sc (Sc–C–Sc 180°). That count leaves out Fe and Ga.", "The formation energy is relative to hcp Sc (ferromagnetic in r²SCAN, unlike the real metal; the moments lower that metal by about 40 meV per Sc atom), ferromagnetic bcc Fe, α-Ga and graphite."]}, "run_times": {"relaxation_and_ground_state": ["The learned potential PET-OMat, first guess at the structure, which DFT may not use (10 atoms): 7 s on 4 vCPUs (AMD EPYC).", "r²SCAN single point, 14 runs (10 atoms): from 15 s (240 k-points, light settings) to 38 s (240 k-points, spin-polarised, light settings) on 4 vCPUs (Intel Xeon), summing to 6.5 min.", "r²SCAN single point, 18 runs (spin-polarised): from 7 s (10 atoms, 240 k-points, light settings) to 38 s (20 atoms, 150 k-points, light settings) on 16 vCPUs, summing to 5.4 min.", "r²SCAN relaxation, 5 runs (spin-polarised): from 13 s (10 atoms, 288 k-points, 7 steps) to 78 s (20 atoms, 144 k-points, 9 steps) on 16 vCPUs, summing to 3.0 min.", "r²SCAN single point with band energies (20 atoms, 330 k-points, bands at 170 k-points, spin-polarised): 37 s on 16 vCPUs (AMD EPYC).", "Together these used 2.9 vCPU-hours."]}}